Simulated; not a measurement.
{"formula": "BaAuP", "space_group": "P6_3/mmc", "property": "Bader charges", "method": {"name": "r²SCAN+rVV10, with Bader's analysis of the density", "program": "our DFT code", "known_error": "In our tests on over 100 crystals, our DFT code's and VASP's mean charges of an element differed by 0.01 e in the median, and by about 0.3 e at most, in perchlorates, where our DFT code's match a calculation with all the electrons."}, "notes": ["A Bader charge is not an oxidation state: in a salt it's usually smaller, and in an alloy it also counts how the atoms share the space.", "Our own script averages the atoms' charges, and gives any maximum of the density on a bond between two like atoms of a non-metal or metalloid to those atoms.", "Electrons between the atoms, as in an electride, count as an atom's unless the density has a maximum there.", "The values leave out spin–orbit coupling."], "structure": {"cell": {"a": 4.408, "c": 9.037}, "sites": [["Ba", "2a", 0, 0, 0], ["Au", "2c", "1/3", "2/3", 0.25], ["P", "2d", "1/3", "2/3", 0.75]], "relaxed_in": "r²SCAN+rVV10", "starting_structure": "a calculated one from the Materials Project"}, "values": {"mean_charges_e": {"Ba": 1.36, "Au": -0.55, "P": -0.82}, "mean_basin_volumes_Å3": {"Ba": 25.4, "Au": 25.9, "P": 24.8}}, "ground_state": {"method": "r²SCAN+rVV10", "program": "our DFT code", "energy_above_hull_meV_per_atom": 0, "magnetic_order": "none"}, "run_times": {"this_property": ["Our DFT code, r²SCAN+rVV10 single point with Bader charges (6 atoms, 726 k-points): 22 s on 4 vCPUs (Intel Xeon)."]}}